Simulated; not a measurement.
{"formula": "Mg(ClO4)2", "space_group": "P2_1/c", "property": "phonon spectrum", "method": {"name": "harmonic phonons by finite displacements in r²SCAN", "program": "The DFT code for the forces and phonopy 4.13 for the dynamical matrices, with our own scripts for the force constants, their interpolation and the sums", "known_error": "In our tests of r²SCAN on insulators without moments, the highest optical frequency at Γ, without any longitudinal shift, was typically 1.3% from the measured one (91 crystals) and the entropy at 298 K 1.2% (62), with nine in ten within about 6 and 4%, but one soft polar mode was 30% too low. Those tests had phonopy's usual interpolation, and not this one, which hasn't been tested against measurement. It's least sure for the softest sound waves, which it can make too stiff or too soft, and so for the displacements, above all in layers, chains or molecules."}, "notes": ["The force constants are from frozen waves at 8 distinct wavevectors, on a superlattice that is at least 9 Å across.", "The LO–TO splitting is from Born charges and ε∞ found by perturbation theory with r²SCAN.", "The optical frequencies at Γ are without the shift of the longitudinal modes.", "On a superlattice under 10 Å across the displacements may be off by 5% or more, since it has few of the long waves on which they rest.", "The sums over the modes are given whether or not the crystal survives to each temperature, and leave out anharmonicity and thermal expansion.", "An instability between the calculated wavevectors could be missed, as could a weak one to a uniform strain.", "The Debye temperature is that of a Debye spectrum with the same mean frequency, and can lie far from the usual one, which rests on the sound waves.", "Wavevectors q are in the reciprocal axes of the conventional cell.", "The remaining notes are on the crystal's structure and ground state.", "The gap in r²SCAN is typically 20 to 30% too narrow, by our tests."], "structure": {"cell": {"a": 4.874, "b": 8.482, "c": 7.865, "beta": 119.54}, "sites": [["Mg", "2a", 0, 0, 0], ["Cl", "4e", 0.308, 0.1705, 0.7491], ["O", "4e", 0.0621, 0.1199, 0.7906], ["O", "4e", 0.2765, 0.1606, 0.2158], ["O", "4e", 0.2882, 0.09, 0.5865], ["O", "4e", 0.388, 0.6441, 0.5749]], "relaxed_in": "r²SCAN", "starting_structure": "a measured one from the Crystallography Open Database"}, "values": {"has_imaginary_modes": false, "highest_frequency_cm-1": 1290, "optical_frequencies_at_gamma_cm-1": [55, 65, 71, 87, 100, 101, 114, 115, 122, 123, 128, 145, 146, 146, 147, 156, 172, 174, 184, 203, 250, 271, 274, 310, 312, 332, 349, 450, 450, 455, 456, 473, 478, 480, 480, 611, 614, 617, 620, 622, 622, 623, 626, 640, 647, 648, 651, 978, 980, 980, 984, 1040, 1052, 1054, 1063, 1073, 1096, 1098, 1192, 1238, 1249, 1253, 1286], "highest_longitudinal_frequency_at_gamma_cm-1": 1290, "frequencies_at_zone_boundary_cm-1": {"q = (0, 1/2, 0)": [47, 47, 57, 57, 89, 89, 101, 101, 104, 104, 112, 112, 122, 122, 133, 133, 148, 148, 173, 173, 179, 179, 205, 205, 280, 280, 319, 319, 367, 367, 451, 451, 455, 455, 476, 476, 479, 479, 612, 612, 620, 620, 623, 623, 625, 625, 644, 644, 650, 650, 978, 978, 983, 983, 1044, 1044, 1062, 1062, 1087, 1087, 1182, 1182, 1245, 1245, 1279, 1279], "q = (1/2, 0, 0)": [52, 66, 83, 85, 86, 97, 99, 104, 105, 117, 123, 124, 133, 134, 144, 144, 155, 158, 159, 168, 174, 176, 208, 223, 277, 285, 303, 325, 330, 336, 453, 453, 454, 454, 471, 475, 476, 483, 609, 616, 618, 620, 621, 622, 623, 628, 644, 644, 651, 653, 976, 978, 980, 980, 1046, 1069, 1073, 1090, 1105, 1114, 1154, 1155, 1237, 1258, 1268, 1276], "q = (0, 0, 1/2)": [54, 54, 61, 61, 82, 82, 87, 87, 101, 101, 111, 111, 132, 132, 142, 142, 156, 156, 162, 162, 175, 175, 205, 205, 280, 280, 318, 318, 356, 356, 449, 449, 457, 457, 475, 475, 481, 481, 614, 614, 619, 619, 620, 620, 625, 625, 645, 645, 655, 655, 981, 981, 983, 983, 1048, 1048, 1067, 1067, 1082, 1082, 1152, 1152, 1256, 1256, 1283, 1283], "q = (0, 1/2, 1/2)": [57, 57, 67, 67, 77, 77, 92, 92, 106, 106, 115, 115, 116, 116, 137, 137, 148, 148, 168, 168, 171, 171, 231, 231, 273, 273, 315, 315, 346, 346, 450, 450, 456, 456, 476, 476, 480, 480, 615, 615, 619, 619, 621, 621, 625, 625, 643, 643, 655, 655, 979, 979, 984, 984, 1048, 1048, 1064, 1064, 1098, 1098, 1147, 1147, 1257, 1257, 1280, 1280], "q = (1/2, 1/2, 0)": [59, 59, 63, 63, 86, 86, 100, 100, 119, 119, 129, 129, 136, 136, 149, 149, 156, 156, 165, 165, 191, 191, 203, 203, 286, 286, 308, 308, 328, 328, 452, 452, 455, 455, 473, 473, 480, 480, 612, 612, 619, 619, 622, 622, 625, 625, 646, 646, 650, 650, 978, 978, 979, 979, 1062, 1062, 1085, 1085, 1092, 1092, 1160, 1160, 1248, 1248, 1272, 1272], "q = (1/2, 1/2, 1/2)": [60, 60, 74, 74, 96, 96, 103, 103, 110, 110, 122, 122, 133, 133, 151, 151, 158, 158, 163, 163, 175, 175, 214, 214, 281, 281, 320, 320, 332, 332, 450, 450, 459, 459, 473, 473, 479, 479, 612, 612, 622, 622, 623, 623, 624, 624, 643, 643, 652, 652, 975, 975, 981, 981, 1062, 1062, 1080, 1080, 1108, 1108, 1147, 1147, 1263, 1263, 1263, 1263], "q = (1/2, 0, 1/2)": [78, 78, 89, 89, 96, 96, 101, 101, 106, 106, 124, 124, 132, 132, 144, 144, 156, 156, 174, 174, 187, 187, 197, 197, 287, 287, 306, 306, 333, 333, 451, 451, 456, 456, 474, 474, 478, 478, 616, 616, 618, 618, 623, 623, 625, 625, 644, 644, 651, 651, 977, 977, 980, 980, 1070, 1070, 1086, 1086, 1095, 1095, 1151, 1151, 1254, 1254, 1270, 1270]}, "dispersion_cm-1": {"(ζ, 0, 0)": {"ζ = 0": [0, 0, 0, 55, 65, 71, 87, 100, 101, 114, 115, 122, 126, 128, 145, 146, 146, 147, 156, 172, 179, 184, 203, 250, 271, 285, 312, 331, 332, 382, 450, 450, 455, 455, 473, 480, 481, 481, 611, 615, 617, 620, 622, 622, 623, 627, 640, 647, 651, 651, 980, 980, 980, 984, 1040, 1052, 1063, 1073, 1096, 1096, 1160, 1192, 1238, 1249, 1253, 1286], "ζ = 1/4*": [46, 60, 69, 75, 77, 88, 94, 106, 109, 110, 122, 129, 131, 132, 135, 140, 145, 157, 168, 171, 175, 184, 193, 206, 298, 302, 309, 320, 321, 352, 450, 451, 455, 456, 473, 477, 478, 482, 610, 613, 618, 618, 619, 624, 624, 625, 646, 648, 649, 651, 978, 979, 979, 983, 1061, 1063, 1067, 1071, 1098, 1102, 1158, 1172, 1236, 1256, 1257, 1283], "ζ = 1/2": [52, 66, 83, 85, 86, 97, 99, 104, 105, 117, 123, 124, 133, 134, 144, 144, 155, 158, 159, 168, 174, 176, 208, 223, 277, 285, 303, 325, 330, 336, 453, 453, 454, 454, 471, 475, 476, 483, 609, 616, 618, 620, 621, 622, 623, 628, 644, 644, 651, 653, 976, 978, 980, 980, 1046, 1069, 1073, 1090, 1105, 1114, 1154, 1155, 1237, 1258, 1268, 1276]}, "(0, ζ, 0)": {"ζ = 0": [0, 0, 0, 56, 65, 71, 87, 100, 101, 114, 115, 122, 123, 128, 145, 146, 146, 154, 159, 172, 174, 184, 203, 250, 274, 276, 310, 317, 349, 389, 450, 450, 455, 455, 473, 478, 481, 482, 611, 614, 617, 620, 622, 622, 626, 628, 640, 647, 648, 652, 978, 980, 980, 984, 1040, 1052, 1054, 1063, 1073, 1098, 1174, 1192, 1238, 1253, 1269, 1286], "ζ = 1/4*": [28, 33, 54, 56, 66, 77, 93, 98, 100, 112, 115, 121, 123, 127, 138, 140, 145, 152, 164, 172, 176, 183, 200, 230, 278, 278, 317, 318, 352, 383, 450, 452, 453, 456, 473, 478, 480, 480, 611, 613, 618, 620, 622, 623, 625, 627, 641, 646, 649, 651, 977, 979, 981, 984, 1041, 1048, 1058, 1064, 1077, 1095, 1176, 1189, 1240, 1250, 1273, 1284], "ζ = 1/2": [47, 47, 57, 57, 89, 89, 101, 101, 104, 104, 112, 112, 122, 122, 133, 133, 148, 148, 173, 173, 179, 179, 205, 205, 280, 280, 319, 319, 367, 367, 451, 451, 455, 455, 476, 476, 479, 479, 612, 612, 620, 620, 623, 623, 625, 625, 644, 644, 650, 650, 978, 978, 983, 983, 1044, 1044, 1062, 1062, 1087, 1087, 1182, 1182, 1245, 1245, 1279, 1279]}, "(0, 0, ζ)": {"ζ = 0": [0, 0, 0, 55, 65, 71, 87, 100, 101, 114, 115, 122, 127, 128, 145, 146, 146, 147, 156, 172, 174, 184, 203, 250, 271, 279, 312, 317, 332, 385, 450, 450, 455, 456, 473, 478, 481, 481, 611, 617, 618, 620, 622, 622, 623, 626, 640, 647, 651, 660, 980, 980, 984, 985, 1040, 1052, 1063, 1068, 1073, 1096, 1125, 1192, 1249, 1253, 1280, 1286], "ζ = 1/4*": [31, 38, 48, 57, 73, 78, 79, 98, 101, 109, 115, 119, 124, 133, 144, 144, 150, 150, 158, 169, 171, 184, 199, 231, 277, 280, 317, 318, 337, 376, 449, 449, 456, 456, 473, 477, 481, 481, 612, 617, 618, 618, 620, 622, 624, 625, 642, 648, 651, 659, 980, 981, 983, 984, 1043, 1051, 1064, 1071, 1072, 1092, 1132, 1178, 1253, 1254, 1281, 1285], "ζ = 1/2": [54, 54, 61, 61, 82, 82, 87, 87, 101, 101, 111, 111, 132, 132, 142, 142, 156, 156, 162, 162, 175, 175, 205, 205, 280, 280, 318, 318, 356, 356, 449, 449, 457, 457, 475, 475, 481, 481, 614, 614, 619, 619, 620, 620, 625, 625, 645, 645, 655, 655, 981, 981, 983, 983, 1048, 1048, 1067, 1067, 1082, 1082, 1152, 1152, 1256, 1256, 1283, 1283]}}, "density_of_states": {"bin_width_cm-1": 100, "percent_of_modes": [11, 23, 5, 6, 12, 0, 18, 0, 0, 6, 8, 4, 6]}, "mean_frequency_cm-1": 514, "mean_frequency_by_element_cm-1": {"Mg": 292, "Cl": 671, "O": 503}, "debye_temperature_of_the_mean_frequency_K": 986, "widest_gap_cm-1": 314, "branch_groups": [{"branches": 24, "range_cm-1": [0, 250], "kinetic_energy_percent": {"O": 78, "Cl": 17}}, {"branches": 6, "range_cm-1": [271, 389], "kinetic_energy_percent": {"Mg": 75, "O": 22}}, {"branches": 4, "range_cm-1": [449, 459], "kinetic_energy_percent": {"O": 98}}, {"branches": 4, "range_cm-1": [471, 483], "kinetic_energy_percent": {"O": 98}}, {"branches": 8, "range_cm-1": [609, 630], "kinetic_energy_percent": {"O": 77, "Cl": 22}}, {"branches": 4, "range_cm-1": [640, 661], "kinetic_energy_percent": {"O": 77, "Cl": 21}}, {"branches": 4, "range_cm-1": [975, 985], "kinetic_energy_percent": {"O": 97}}, {"branches": 6, "range_cm-1": [1040, 1114], "kinetic_energy_percent": {"O": 58, "Cl": 42}}, {"branches": 2, "range_cm-1": [1125, 1192], "kinetic_energy_percent": {"O": 58, "Cl": 42}}, {"branches": 4, "range_cm-1": [1236, 1290], "kinetic_energy_percent": {"O": 58, "Cl": 42}}], "zero_point_energy_meV_per_atom": 95.6, "vibrational_free_energy_meV_per_atom": {"50 K": 95, "100 K": 93, "200 K": 84, "298 K": 68, "600 K": -10, "1000 K": -165}, "vibrational_entropy_J_per_K_mol_atoms": {"50 K": 1.8, "100 K": 5.7, "200 K": 12.5, "298 K": 18.1, "600 K": 31.1, "1000 K": 42.5}, "isochoric_heat_capacity_J_per_K_mol_atoms": {"50 K": 3.7, "100 K": 7.6, "200 K": 12.4, "298 K": 15.7, "600 K": 21.1, "1000 K": 23.3}, "isochoric_specific_heat_at_298_K_J_per_g_K": 0.776, "mean_on_site_force_constant_N_per_m": {"Mg": 139, "Cl": 1376, "O": 370}, "rms_displacement_along_one_axis_at_298_K_Å": {"Mg": 0.1, "Cl": 0.099, "O": 0.136}, "rms_displacement_along_one_axis_at_0_K_Å": {"Mg": 0.055, "Cl": 0.045, "O": 0.069}, "rms_displacement_by_axis_at_298_K_Å": {"Mg": {"a": 0.097, "b": 0.094, "c": 0.107}, "Cl": {"a": 0.099, "b": 0.097, "c": 0.1}, "O": {"a": 0.14, "b": 0.138, "c": 0.135}}}, "ground_state": {"method": "r²SCAN", "program": "dft", "energy_above_hull_meV_per_atom": 83, "magnetic_order": "none"}, "notes_on_the_results": {"notes": ["For the interpolation, each force constant, apart from the dipoles' part, which is summed by Ewald's method, is shared among its pair's periodic images, with weights that fall as the seventh power of their distance, and the shares are then adjusted to meet Born and Huang's conditions of rotational invariance and zero stress. That leaves the modes at the superlattice's own wavevectors as they were calculated.", "The zone's boundary is listed only where a wave doubles the cell. The softest mode there has 65% of its kinetic energy on O and 28% on Cl, and moves the atoms mostly along a. O moves furthest.", "The dispersion's lines are in the reciprocal axes of the conventional cell, and run from Γ up to the wave that doubles the primitive cell. A point with * is interpolated, which is least sure for the lowest branches, and can make a real mode imaginary, or an imaginary one real. At ζ = 0 the longitudinal modes have their shift for that direction. On a superlattice under 10 Å across, a low mode with * can be off by half or more, as one was in our test of HfVGe."]}, "run_times": {"this_property": ["r²SCAN single point, 37 runs (22 atoms, 48 k-points): 12 to 31 s each on 4 vCPUs (AMD EPYC), summing to 15 min.", "r²SCAN single point, 122 runs (44 atoms, 24 k-points): 11 to 21 s each on 16 vCPUs (AMD EPYC), summing to 33 min.", "r²SCAN DFPT permittivity and Born charges with their ground state (22 atoms, 36 k-points, further k-points of its own for the field's response): 1.8 min on 4 vCPUs (AMD EPYC 7R43).", "phonopy, phonon spectrum and thermal properties from given force constants (22 atoms): 7 s on 4 vCPUs (AMD EPYC).", "phonopy, phonon spectrum and thermal properties from given force constants (22 atoms): 52 s on 1 vCPU (Intel Xeon).", "phonopy, phonon density of states from given force constants (22 atoms): 16 s on 1 vCPU (Intel Xeon).", "phonopy, phonon dispersion from given force constants (22 atoms): 1 s on 1 vCPU (Intel Xeon).", "Together these used 10 vCPU-hours."]}}